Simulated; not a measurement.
{"formula": "InSb", "space_group": "F-43m", "property": "a dopant's or impurity's charge states, levels and formation energy", "of": {"defect": "Ge on Sb's site"}, "series": ["Guests on Sb's site in InSb (F-43m)", "Ge on Sb's site in different crystals"], "results": {"r²SCAN+rVV10": {"method": {"name": "r²SCAN+rVV10 supercell at one k-point, searched from several starting structures in PBEsol, corrected for its size, and set against HSE06's band edges, with the energies of the states that are stable or nearly so from a larger supercell of 128 atoms at four k-points", "program": "VASP 6.6.1 for the supercells and the alignment of the band edges, and our DFT code for the host's permittivities, gap in HSE06 and competing phases, with our own scripts for the search, the relaxations and the size correction", "known_error": "As it's run here, 23 levels of single acceptors were 0.20 eV from measured ones on average, or 48% of their mean depth, and mostly too deep. It gave no value for 1 more, which may be the harder ones. For impurities of all sorts it missed our pass mark in Ge, since it lacked over a fifth of the levels and it often mistook the change from one guest to another: 29 levels were 24% of the gap off on average, and mostly too high. The tests of the method as it's run here weren't blind: the calculation, and our rules for which values count, were refined after results on those cases had been seen, though nothing was fitted to them. With earlier builds and no larger supercell, a blind test missed our pass mark on 15 acceptors, whose depths were 0.20 eV from measured ones on average (75% of the mean depth), and mostly too large. Formation energies were checked only for 8 interstitial 3d metals in Si, and were 0.43 eV (16%) from measured ones on average, and mostly too low.", "formation_energies": "They are VASP's, all raised by 0.02 eV, which is our DFT code's difference from it on single points at a charge of −1, each with its own elements. That is because VASP's PAW files here are lighter."}, "values": {"host_band_gap_in_HSE06_eV": 0.36, "stable_charges": [0, -1], "transition_levels": [{"charges": "0/-1", "rests_on": "a hydrogen-like model with r²SCAN's band mass", "above_valence_band_eV": 0.02, "below_conduction_band_eV": 0.34, "kind": "shallow acceptor"}], "formation_energy_with_fermi_level_at_valence_band_top_eV": {"0": 0.65, "-1": 0.67}, "formation_energy_with_fermi_level_in_mid_gap_eV": 0.48, "growth_for_these_energies": {"favours_the_defect": "most", "chemical_potentials_from_elements_at_0_K_eV": {"Ge": 0.0, "Sb": -0.41}, "in_equilibrium_with": ["elemental Ge", "elemental In"]}}, "bader_charges": {"method": "Bader's partition of r²SCAN+rVV10's density in our DFT code, on VASP's structures and spins, in units of e. They are usually much smaller than formal charges.", "by_the_cell's_charge": {"−1": {"guest": -0.51, "atom_that_it_replaces": -0.53, "nearest_neighbours": [{"element": "In", "count": 4, "mean_charge": 0.5, "in_the_perfect_crystal": 0.53}]}}}, "second_code": {"method": "Our DFT code repeated the stable states in r²SCAN+rVV10 as single points on VASP's structures and spins, with its own PAW files and its own energies of the elements. It then searched each for a lower electronic state, with the spin free and the atoms held. The structures, the band edges, any change in a larger supercell and any hydrogen-like estimate are taken from the first calculation, so those aren't checked.", "formation_energy_from_the_elements_in_mid_gap": {"VASP_eV": 0.87, "dft_eV": 0.89, "difference_as_percent": 2.5}, "search_by_charge": {"−1": "It found no state more than 0.05 eV lower."}}}, "HSE06": {"method": {"name": "HSE06 supercell at one k-point, with the atoms relaxed from where r²SCAN+rVV10 left them after a search in PBEsol, and corrected for its size, with r²SCAN+rVV10's changes of energy in a larger supercell of 128 atoms at four k-points", "program": "Our DFT code, after the semilocal runs in VASP 6.6.1, with our own scripts for the search, the relaxations and the size correction", "known_error": "As it's run here, 22 levels of single acceptors were 0.12 eV from measured ones on average, or 29% of their mean depth. It gave no value for 2 more, which may be the harder ones. For impurities of all sorts it missed our pass mark in Ge, since it lacked over a fifth of the levels and it often mistook the change from one guest to another: 30 levels were 24% of the gap off on average, and mostly too high. The tests of the method as it's run here weren't blind: the calculation, and our rules for which values count, were refined after results on those cases had been seen, though nothing was fitted to them."}, "values": {"host_band_gap_eV": 0.36, "stable_charges": [0, -1], "transition_levels": [{"charges": "0/-1", "rests_on": "a hydrogen-like model with r²SCAN's band mass", "above_valence_band_eV": 0.02, "below_conduction_band_eV": 0.35, "kind": "shallow acceptor"}]}}, "DD-RSH-CAM": {"method": {"name": "DD-RSH-CAM supercell at one k-point, with the atoms relaxed from where r²SCAN+rVV10 left them after a search in PBEsol, and corrected for its size, with r²SCAN+rVV10's changes of energy in a larger supercell of 128 atoms at four k-points", "program": "Our DFT code, after the semilocal runs in VASP 6.6.1, with our own scripts for the search, the relaxations and the size correction", "known_error": "As it's run here, 20 levels of single acceptors were 0.53 eV from measured ones on average, or 122% of their mean depth, and mostly too deep. We count that as a miss. It gave no value for 4 more, which may be the harder ones. For impurities of all sorts it missed our pass mark in Ge, since it lacked over a fifth of the levels and it often mistook the change from one guest to another: 30 levels were 23% of the gap off on average, and mostly too high. The tests of the method as it's run here weren't blind: the calculation, and our rules for which values count, were refined after results on those cases had been seen, though nothing was fitted to them."}, "values": {"host_band_gap_eV": 0.44, "stable_charges": [0, -1], "transition_levels": [{"charges": "0/-1", "rests_on": "a hydrogen-like model with r²SCAN's band mass", "above_valence_band_eV": 0.02, "below_conduction_band_eV": 0.42, "kind": "shallow acceptor"}]}}}, "agreement": "The functionals r²SCAN+rVV10, HSE06 and DD-RSH-CAM agree that this defect can turn negative (an acceptor level), and that it is stable at a charge of 0 and −1. A level counts here however deep it is, and needn't dope the crystal. The one level that can be compared is (0/−1): r²SCAN+rVV10, HSE06 and DD-RSH-CAM make it shallow by the same hydrogen-like model, and differ by 1% of the gap. These results aren't independent: the hybrids start from r²SCAN+rVV10's structures and spins, or from each other's, and try no other charge, and r²SCAN+rVV10 takes HSE06's band edges.", "formation_energy_from_the_elements_in_mid_gap": {"about": "The guest comes from its element at 0 K, and any atom that it replaces returns to its own, so no compound limits their chemical potentials. The Fermi level is in the middle of HSE06's gap, and each method has its own lowest charge there. The elements have r²SCAN's structures and magnetic orders in each method, but for weak moments and moves worth under 0.05 eV, and any change that r²SCAN found in a larger supercell is added in each. Unless it's noted otherwise, the r²SCAN and rev-vdW-DF2 values are VASP's, shifted by our DFT code's difference from it on single points in r²SCAN. The HSE06 value comes from the same code and supercells as its levels, with no dispersion forces. The rev-vdW-DF2 value comes from single points in VASP on r²SCAN's structures and spins, at each charge within 0.5 eV of the lowest in r²SCAN. HSE06's and rev-vdW-DF2's formation energies haven't been checked against measurements.", "r²SCAN+rVV10": {"program": "VASP, shifted towards our DFT code", "charge": -1, "energy_eV": 0.89}, "HSE06": {"program": "our DFT code", "charge": -1, "energy_eV": 0.91, "by_charge_with_fermi_level_at_valence_band_top_eV": {"−1": 1.09}}, "rev-vdW-DF2": {"program": "VASP, shifted towards our DFT code", "charge": -1, "energy_eV": 0.61}, "agreement": {"on_the_sign": "they agree", "spread_eV": 0.3, "spread_as_percent_of_the_mean_size": 37}}, "explaining_quantities": {"about": "These are for the first supercell, and the charges that came out stable, except those whose energy is only an estimate. Each functional relaxes from the last one's structure, and stops once it's predicted to gain under 8 meV more (16 in r²SCAN, after its first step), so distances may be a few hundredths of an Å off its own minimum, or still the last one's. One k-point can split bonds that should be equal, by as much as 6% for a soft centre in a narrow gap, and so a splitting of that size doesn't show a real distortion. A guest's move off its site may be false too. Orbitals are Kohn–Sham ones at the supercell's one k-point, which misses the band edges, and count from that functional's own valence-band top with no correction for the cell's charge, so they aren't transition levels. The nearest atoms needn't all be bonded.", "host_band_edges_on_r²SCAN+rVV10's_structure_with_the_mean_potentials_aligned": {"r²SCAN+rVV10": {"valence_band_top_eV": 0.0, "conduction_band_bottom_eV": 0.11}, "HSE06": {"valence_band_top_eV": -0.2, "conduction_band_bottom_eV": 0.16}}, "host_static_permittivity_in_HSE06_principal_values": [16.0, 16.0, 16.0], "r²SCAN+rVV10": {"moments_and_shares": "within VASP's atomic spheres", "nearest_atoms_of_the_replaced_atom_Å": {"In": [2.82, 2.82, 2.82, 2.82]}, "by_charge": {"-1": {"no_atom_moved_in_this_functional": true, "nearest_atoms_Å": {"In": [2.63, 2.63, 2.63, 2.64]}, "guest_off_its_site_Å": 0.02, "largest_move_of_a_host_atom_Å": 0.21, "the_cell's_moment_μB": 0, "highest_filled_orbital": {"eV": -0.04, "percent_on_the_guest": 4}, "lowest_empty_orbital": {"eV": 1.24, "percent_on_the_guest": 1}}}}, "HSE06": {"moments_and_shares": "Hirshfeld's and Voronoi's, in our DFT code", "nearest_atoms_of_the_replaced_atom_Å": {"In": [2.82, 2.82, 2.82, 2.82]}, "by_charge": {"-1": {"no_atom_moved_in_this_functional": true, "nearest_atoms_Å": {"In": [2.63, 2.63, 2.63, 2.64]}, "guest_off_its_site_Å": 0.02, "largest_move_of_a_host_atom_Å": 0.21, "the_cell's_moment_μB": 0, "highest_filled_orbital": {"eV": -0.1, "percent_on_the_guest": 4}, "lowest_empty_orbital": {"eV": 1.58, "percent_on_the_guest": 1}}}}, "DD-RSH-CAM": {"moments_and_shares": "Hirshfeld's and Voronoi's, in our DFT code", "nearest_atoms_of_the_replaced_atom_Å": {"In": [2.82, 2.82, 2.82, 2.82]}, "by_charge": {"-1": {"no_atom_moved_in_this_functional": true, "nearest_atoms_Å": {"In": [2.63, 2.63, 2.63, 2.64]}, "guest_off_its_site_Å": 0.02, "largest_move_of_a_host_atom_Å": 0.21, "the_cell's_moment_μB": 0, "highest_filled_orbital": {"eV": -0.08, "percent_on_the_guest": 4}, "lowest_empty_orbital": {"eV": 1.6, "percent_on_the_guest": 1}}}}}, "structure": {"host": {"relaxed_in": "r²SCAN+rVV10", "relaxed_by": "our DFT code", "cell": {"a": 6.521}, "sites": [["In", "4a", 0, 0, 0], ["Sb", "4c", 0.25, 0.25, 0.25]], "starting_structure": "a measured one from the Crystallography Open Database"}, "defect_in_r²SCAN+rVV10": {"supercell_vectors_Å": [[9.781, 0.0, -9.781], [0.0, 9.781, -9.781], [9.781, 9.781, 0.0]], "the_16_nearest_atoms_from_the_guest_by_charge_Å": {"-1": [["In", 1.52, 1.5, -1.53], ["In", -1.54, 1.49, 1.52], ["In", -1.51, -1.54, -1.51], ["In", 1.51, -1.55, 1.51], ["Sb", -0.03, 3.22, 3.22], ["Sb", 3.24, 3.22, -0.04], ["Sb", 3.23, -0.06, 3.23], ["Sb", -3.24, 3.22, 0.02], ["Sb", 0.03, 3.22, -3.24], ["Sb", -3.23, -0.05, -3.24], ["Sb", -3.25, 0.0, 3.24], ["Sb", 3.24, 0.0, -3.25], ["Sb", 0.02, -3.26, 3.23], ["Sb", 3.24, -3.26, 0.01], ["Sb", -3.24, -3.25, -0.02], ["Sb", -0.02, -3.26, -3.24]]}}}, "notes": {"on all the methods": ["Charges from +1 to −1 were calculated, in a supercell of 54 atoms whose images lie 13.8 Å apart. There, at one mean-value k-point, away from Γ, VASP relaxed twelve defect structures with PBEsol, and then, with r²SCAN+rVV10, the best at each charge that the defect held. A relaxation stops, often at its first step in the second functional, once it is predicted to gain under 4 meV more in the first or 8 meV in the second (16 after its first step), and that gain is counted. One that runs out of steps may have up to 50 meV left. The size correction (after Kumagai and Oba) uses a static permittivity of 16.0, from our DFT code's perturbation theory with HSE06. That permittivity may not be converged. Of the structures in PBEsol, 4 began from random distortions, at a charge of −1. Where PBEsol left other forms near the best there, the lowest few were relaxed in r²SCAN+rVV10 too. That stage found no clearly lower state that is counted.", "At a charge of −1, it has 4 In at 2.63 Å, where Sb had 4 In at 2.82 Å.", "Only the nearest neighbours are listed, so longer bonds may be left out.", "Every value leaves out spin–orbit coupling.", "The host was relaxed with its symmetry kept. On a coarser k-mesh that both codes took, VASP's gap with the supercell's PAW files differs from our DFT code's in HSE06 by +0.021 eV (+5.8%), and in DD-RSH-CAM by +0.098 eV (+22.5%). The conduction-band bottom is set by our DFT code's gap, so depths below it from VASP's cells would change by as much against VASP's own.", "DD-RSH-CAM's share of exact exchange comes from the electronic permittivity in HSE06, since r²SCAN nearly closes the gap, and wasn't made self-consistent. Fitted to the screening in the random-phase approximation on r²SCAN's bands, its inverse range is 1.12 Å⁻¹.", "Spin–orbit coupling closes the host's gap in r²SCAN, or nearly does, and may invert its bands, so that gap's change may understate how far the edges move.", "The search can still miss a lower structure. In 91 settled defects of a random sample, twelve further random starting structures at each charge that they held lowered the least energy at some Fermi level by over 0.1 eV in 11, in r²SCAN's first supercell. The median of those falls was 0.4 eV (17% of the gap), and the largest 1.9 eV. Counting unstable charges too, 27 of 424 states fell by over 0.1 eV. This record's values include no such further random structures.", "To scale any error here, 0.1 eV is 28% of this crystal's gap in HSE06. The tests and other runs of ours that the methods' notes cite mostly used earlier builds of the programs."], "on r²SCAN+rVV10": ["Aligned by the mean electrostatic potential, HSE06's valence-band top lies 0.20 eV below r²SCAN+rVV10's, and its conduction-band bottom 0.05 eV above r²SCAN+rVV10's, whose gap is 0.11 eV with the supercell's settings. Spin–orbit coupling is left out, and may narrow that gap by up to a few tenths of an eV. Unless it is said below, a deep level stays put while those edges move, so its depth changes by that edge's shift.", "With r²SCAN+rVV10, VASP also relaxed the states that are stable or nearly so in a larger supercell, of 128 atoms whose images lie 18.4 Å apart, and corrected them likewise. That changed their energies by −0.01 eV at −1. In that cell they and the perfect crystal were last relaxed with four k-points in place of one, which by itself changed their energies by up to 0.01 eV. The results include those changes, while the structures are the first cell's. Any other charge takes the change of the nearest one that was repeated. Counting from the valence-band top, the first cell alone gave (0/−1) shallow, about 0.016 eV from the valence-band top by a hydrogen-like model.", "The level (0/−1) is shallow: no deeper state of its hole was found by a search that began in PBEsol, and a hydrogen-like model with a calculated band mass of 0.31 free-electron masses binds it by roughly 0.016 eV.", "The chemical potentials rest on energies at 0 K in r²SCAN+rVV10, by our DFT code, of the elements, the host and any competing phases, each relaxed within its symmetry and searched for lower magnetic states in small cells. Those phases were picked from lists of known and predicted crystals by earlier calculations and learned potentials' estimates, so one may have been missed. Unmeasured cells that seem to be only the host with a little of the guest weren't counted."], "on HSE06": ["Our DFT code then relaxed the perfect cell and two of the defect's structures in HSE06, on the same lattice but without dispersion forces. The perfect cell's atoms hardly moved. The valence-band top is the perfect cell's highest level, moved by HSE06's step from its k-point to the true top, and the gap of 0.4 eV is HSE06's by our DFT code. Spin–orbit coupling is left out, and may narrow that gap by up to a few tenths of an eV.", "At each structure's end our DFT code searched for a lower electronic state, with the net spin free. The atoms were held in that search, so it can miss a state that is lower only once they have moved. For the states that count it found none more than 0.03 eV lower.", "With r²SCAN+rVV10, VASP also relaxed the states that are stable or nearly so in a larger supercell, of 128 atoms whose images lie 18.4 Å apart, and corrected them likewise. That changed their energies by −0.01 eV at −1. In that cell they and the perfect crystal were last relaxed with four k-points in place of one, which by itself changed their energies by up to 0.01 eV. HSE06 wasn't run in that cell, and its energies at those charges are given the same changes. Any other charge takes the change of the nearest one that was repeated.", "As the Fermi level rises through the gap, the defect's charge goes from 0 to −1. (0/−1) is shallow: no deeper state of its hole was found, and a hydrogen-like model with a calculated band mass of 0.31 free-electron masses binds it by roughly 0.016 eV. No positive state was found to be stable in the gap.", "Counting from the valence-band top, the study from r²SCAN+rVV10's energies, in the same gap, has (0/−1) shallow, about 0.016 eV from the valence-band top by a hydrogen-like model.", "In HSE06 some of the charge is in a band at a charge of 0, so that state is left out.", "The defect's own relaxation in HSE06 gained 0.00 eV at −1.", "These further numbers aren't settled. A state at a charge of 0 isn't counted, since some of the charge is in a band. If it is counted, then by HSE06's own states, at 0 and −1, (0/−1) lies 0.07 eV above the valence-band top. The energy of so spread a hole depends on the cell. At its one k-point, the perfect crystal's highest filled level lies 0.17 eV below the valence-band top, and the hole gains up to 0.07 eV by exchange with itself.", "A shallow level's depth isn't the hybrid's own, since the model takes the mass and permittivity that the study in r²SCAN used."], "on DD-RSH-CAM": ["Our DFT code then relaxed the perfect cell and two of the defect's structures in DD-RSH-CAM, on the same lattice but without dispersion forces. The perfect cell's atoms hardly moved. The valence-band top is the perfect cell's highest level, moved by DD-RSH-CAM's step from its k-point to the true top, and the gap of 0.4 eV is DD-RSH-CAM's by our DFT code. Spin–orbit coupling is left out, and may narrow that gap by up to a few tenths of an eV. DD-RSH-CAM's share of exact exchange falls from 100% at short range to 7% at long range, which is the inverse of the crystal's electronic permittivity, and is half way between at 0.4 Å.", "At each structure's end our DFT code searched for a lower electronic state, with the net spin free. The atoms were held in that search, so it can miss a state that is lower only once they have moved. For the states that count it found none more than 0.03 eV lower.", "With r²SCAN+rVV10, VASP also relaxed the states that are stable or nearly so in a larger supercell, of 128 atoms whose images lie 18.4 Å apart, and corrected them likewise. That changed their energies by −0.01 eV at −1. In that cell they and the perfect crystal were last relaxed with four k-points in place of one, which by itself changed their energies by up to 0.01 eV. DD-RSH-CAM wasn't run in that cell, and its energies at those charges are given the same changes. Any other charge takes the change of the nearest one that was repeated.", "As the Fermi level rises through the gap, the defect's charge goes from 0 to −1. (0/−1) is shallow: no deeper state of its hole was found, and a hydrogen-like model with a calculated band mass of 0.31 free-electron masses binds it by roughly 0.016 eV. No positive state was found to be stable in the gap.", "Counting from the valence-band top, the study from r²SCAN+rVV10's energies, in HSE06's gap of 0.4 eV, has (0/−1) shallow, about 0.016 eV from the valence-band top by a hydrogen-like model.", "In DD-RSH-CAM some of the charge is in a band at a charge of 0, so that state is left out.", "The defect's own relaxation in DD-RSH-CAM gained 0.00 eV at −1.", "These further numbers aren't settled. A state at a charge of 0 isn't counted, since some of the charge is in a band. If it is counted, then by DD-RSH-CAM's own states, at 0 and −1, (0/−1) lies 0.12 eV above the valence-band top. The energy of so spread a hole depends on the cell. At its one k-point, the perfect crystal's highest filled level lies 0.15 eV below the valence-band top, and the hole gains up to 0.11 eV by exchange with itself.", "A shallow level's depth isn't the hybrid's own, since the model takes the mass and permittivity that the study in r²SCAN used."]}, "run_times": ["HSE06 single point, with a search for lower states, in our DFT code (54 atoms): 195 s on 8 vCPUs (AMD EPYC).", "HSE06 relaxation, with a search for lower states, in our DFT code, 3 runs (54 atoms): 96 to 269 s each on 8 vCPUs (AMD EPYC).", "HSE06 band edges of the host in our DFT code (2 atoms): 6 s on 16 vCPUs (AMD EPYC).", "DD-RSH-CAM single point, with a search for lower states, in our DFT code (54 atoms): 255 s on 8 vCPUs (AMD EPYC).", "DD-RSH-CAM relaxation, with a search for lower states, in our DFT code, 3 runs (54 atoms): 141 to 584 s each on 8 vCPUs (AMD EPYC, Intel Xeon).", "DD-RSH-CAM band edges of the host in our DFT code (2 atoms): 6 s on 16 vCPUs (AMD EPYC).", "HSE06 single point of a reference in our DFT code, 2 runs (2 atoms): 16 to 18 s each on 8 vCPUs (AMD EPYC).", "r²SCAN+rVV10 single point, with a search for lower states, in our DFT code, 2 runs (54 atoms): 46 to 49 s each on 8 vCPUs (AMD EPYC).", "r²SCAN+rVV10 single point of a reference in our DFT code, 2 runs (2 atoms): 5 s each on 8 vCPUs (Intel Xeon)."]}